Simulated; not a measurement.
{"formula": "Th2CoNi", "space_group": "P2_1/m", "property": "electric field gradients and quadrupole couplings", "method": {"name": "r²SCAN", "program": "our DFT code", "known_error": "In our tests on 74 crystals, 83 quadrupole couplings of various elements lay typically 10% from the measured ones, and within 25% four times in five, though small ones can be far off."}, "notes": ["The gradients are for atoms at rest. Vzz is the tensor's principal value of largest size. A coupling is the size of eQVzz/h, for the isotope's tabulated quadrupole moment Q (Stone, IAEA, INDC(NDS)-0833, 2021). A site's number counts its element's sites in the structure's order.", "Spin–orbit coupling is left out, which can move the gradients at and beside Th. In our tests it moved some heavy elements' by next to nothing, and Bi's in Bi₂Se₃ by over half.", "The gradient at Ni is less sure than the known error says. In our repeats of gradients over 0.3 × 10²¹ V/m² that passed our other checks, our DFT code's and VASP's sizes differed by over a quarter at 17 of 48 sites of Ni and 12 of 44 of Ir, against 4% of all others.", "We haven't compared a gradient at Th1 and Th2 with measurement, so the known error doesn't cover it."], "caution": "Some of these results are doubtful; see the notes after them.", "structure": {"cell": {"a": 5.875, "b": 4.098, "c": 7.424, "beta": 109.04}, "sites": [["Th", "2e", 0.234, 0.25, 0.43], ["Th", "2e", 0.2345, 0.25, 0.9406], ["Co", "2e", 0.6919, 0.25, 0.7915], ["Ni", "2e", 0.6661, 0.25, 0.2928]], "relaxed_in": "r²SCAN", "starting_structure": "a calculated one from the Open Quantum Materials Database"}, "values": {"sites": {"Th1": {"Vzz_1e21_V_per_m2": -14.4, "asymmetry": 0.57, "isotope": "229Th", "quadrupole_coupling_size_MHz": 1086, "highest_NQR_line_MHz": 309}, "Th2": {"Vzz_1e21_V_per_m2": -9.11, "asymmetry": 0.95, "isotope": "229Th", "quadrupole_coupling_size_MHz": 685, "highest_NQR_line_MHz": 183}, "Co": {"Vzz_1e21_V_per_m2": -4.98, "asymmetry": 0.63, "Vzz_axis": "towards a neighbouring Th", "isotope": "59Co", "quadrupole_coupling_size_MHz": 50.6, "highest_NQR_line_MHz": 10.4}, "Ni": {"Vzz_1e21_V_per_m2": 4.81, "asymmetry": 0.72, "isotope": "61Ni", "quadrupole_coupling_size_MHz": 18.8, "highest_NQR_line_MHz": 10.2}}}, "ground_state": {"method": "r²SCAN", "program": "our DFT code", "energy_above_hull_meV_per_atom": 0, "magnetic_order": "none"}, "notes_on_the_results": {"notes": ["By Löwdin's projections, Co's d orbitals hold 7.93 electrons, and dxy + dx²−y² − (dxz + dyz)/2 − dz² is +0.02, with z along the axis of Vzz. These counts move charge from anions to cations, so they compare only between sites with like neighbours, and to about 0.03 electron. A positive imbalance makes Vzz more positive, but uneven p orbitals, which aren't counted, often outweigh it.", "At Th1, Th2 and Ni, a coarser mesh of k-points may change the gradient by up to a quarter, or by 0.04 × 10²¹ V/m² where it is small.", "Where the asymmetry is near 1, Vzz's sign and axis say little."]}, "run_times": {"this_property": ["Our DFT code, r²SCAN single point with electric field gradients, 2 runs (8 atoms): 31 s (1,056 k-points) and 98 s (2,376 k-points) on 16 vCPUs (Intel Xeon).", "Our DFT code, r²SCAN single point (8 atoms, 528 k-points): 22 s on 16 vCPUs (Intel Xeon).", "Together these used 40 vCPU-minutes."]}}